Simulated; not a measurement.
{"formula": "C16H10AuN6NaS6", "space_group": "P2_1/c", "property": "spin–orbit splittings at the band edges", "method": {"name": "r²SCAN with spin–orbit coupling", "program": "dft", "known_error": "In our tests on 11 semiconductors with no atom heavier than tellurium, r²SCAN's split-off energies were typically 5% under the measured ones (in Carrier and Wei, arXiv:cond-mat/0403409), while its gaps are usually too narrow, and its spin splittings have had only one test against measurement (Sakano et al., arXiv:1205.3005)."}, "notes": ["The bands, and so the gap, were made self-consistent with spin–orbit coupling, with no atom moved.", "The crystal has an inversion, which with time reversal keeps every level twofold, so no band's spins are split.", "Coordinates of k are in the reciprocal axes of the conventional cell.", "The remaining notes are on the crystal's structure and ground state.", "The gap in r²SCAN+rVV10 is typically 20 to 30% too narrow, by our tests."], "values": {"r²SCAN_gap_without_the_coupling_eV": 1.59, "r²SCAN_gap_with_the_coupling_eV": 1.58, "valence_top_at": "zone-boundary point k = (0.5, 0, 0)", "conduction_bottom_at": "zone-boundary point k = (0.5, 0, 0)", "valence_spin_splitting_meV": 0, "valence_spin_splitting_coefficient_α_eV_Å": 0, "conduction_spin_splitting_meV": 0, "conduction_spin_splitting_coefficient_α_eV_Å": 0}, "structure": {"cell": {"a": 12.93, "b": 10.152, "c": 8.296, "beta": 104.72}, "sites": [["Na", "2a", 0, 0, 0], ["Au", "2d", 0.5, 0, 0.5], ["C", "4e", 0.1082, 0.0677, 0.6538], ["C", "4e", 0.1102, 0.1904, 0.5681], ["C", "4e", 0.1915, 0.5235, 0.1658], ["C", "4e", 0.1949, 0.2212, 0.4979], ["C", "4e", 0.2758, 0.5552, 0.5819], ["C", "4e", 0.274, 0.0075, 0.5939], ["C", "4e", 0.2766, 0.1314, 0.5116], ["C", "4e", 0.3827, 0.5445, 0.5605], ["N", "4e", 0.022, 0.0558, 0.7165], ["N", "4e", 0.0253, 0.2327, 0.0673], ["N", "4e", 0.1891, 0.561, 0.5947], ["H", "4e", 0.1903, 0.6174, 0.2274], ["H", "4e", 0.197, 0.1849, 0.937], ["H", "4e", 0.3856, 0.5858, 0.4398], ["H", "4e", 0.406, 0.0593, 0.0663], ["H", "4e", 0.4387, 0.5984, 0.6593], ["S", "4e", 0.0482, 0.6885, 0.8345], ["S", "4e", 0.3736, 0.6106, 0.1031], ["S", "4e", 0.3827, 0.1751, 0.4272]], "relaxed_in": "r²SCAN+rVV10", "starting_structure": "a measured one from the Crystallography Open Database"}, "ground_state": {"method": "r²SCAN+rVV10", "program": "dft", "energy_above_hull_meV_per_atom": 224, "magnetic_order": "none"}, "notes_on_the_results": {"notes": ["Without the coupling, neither edge is a threefold level that lies clear of the other bands, so no split-off energy is given."]}, "run_times": {"this_property": ["r²SCAN single point, 2 runs (80 atoms): 13 s (12 k-points) and 24 s (40 k-points) on 16 vCPUs (AMD EPYC).", "r²SCAN single point with band energies, 2 runs (80 atoms, 12 k-points): 14 s (bands at 5 k-points) and 38 s (bands at 49 k-points) on 16 vCPUs (AMD EPYC).", "r²SCAN+SOC single point with band energies (80 atoms, 12 k-points, with a search for the band edges over many further k-points): 75 s on 16 vCPUs (AMD EPYC).", "Together these used 44 vCPU-minutes."]}}